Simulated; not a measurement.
{"formula": "Sr3Ni2As4", "space_group": "C2/m", "property": "Bader charges", "method": {"name": "r²SCAN, with Bader's analysis of the density", "program": "our DFT code", "known_error": "In our tests on over 100 crystals, our DFT code's and VASP's mean charges of an element differed by 0.01 e in the median, and by about 0.3 e at most, in perchlorates, where our DFT code's match a calculation with all the electrons."}, "notes": ["Sites are numbered by element in the order of the structure's list, and are given only where an element's atoms differ by 0.05 e or more.", "A Bader charge is not an oxidation state: in a salt it's usually smaller, and in an alloy it also counts how the atoms share the space.", "Our own script averages the atoms' charges, and gives any maximum of the density on a bond between two like atoms of a non-metal or metalloid to those atoms.", "Electrons between the atoms, as in an electride, count as an atom's unless the density has a maximum there."], "values": {"mean_charges_e": {"Sr": 1.4, "Ni": -0.32, "As": -0.89}, "charges_of_unlike_sites_e": {"As1": -1.0, "As2": -0.78}, "mean_basin_volumes_Å3": {"Sr": 19.0, "Ni": 18.3, "As": 27.4}}, "structure": {"cell": {"a": 11.473, "b": 4.236, "c": 8.394, "beta": 95.92}, "sites": [["Sr", "2a", 0, 0, 0], ["Sr", "4i", 0.3418, 0, 0.3372], ["Ni", "4i", 0.3913, 0, 0.716], ["As", "4i", 0.0668, 0, 0.3753], ["As", "4i", 0.2847, 0, 0.927]], "relaxed_in": "r²SCAN", "starting_structure": "a calculated one from the Alexandria database"}, "ground_state": {"method": "r²SCAN", "program": "our DFT code", "energy_above_hull_meV_per_atom": 64, "magnetic_order": "none"}, "run_times": {"this_property": ["Our DFT code, r²SCAN single point with Bader charges (9 atoms, 450 k-points): 10 s on 16 vCPUs (AMD EPYC)."]}}